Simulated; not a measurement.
{"formula": "NiPd14Te", "space_group": "Amm2", "property": "magnetic ground state among collinear orders", "method": {"name": "r²SCAN", "program": "dft", "known_error": "On metals of V to Ni other than oxides and halides in our tests, it told rightly whether a magnet has a net moment or is an antiferromagnet in 82 of 96, made strong magnets' net moments 14% too large on average, and gave moments to 13 of 22 that have no magnetic order. Its competing phases and elements may have used any of our builds. Put on one zero, their energies agreed within 0.13 meV per atom in nine of ten, but about one magnetic run in fifty ended in another state."}, "notes": ["The moments are spins alone, and a site's is that within a sphere whose radius is about 0.4 of its atom's shortest bond.", "A label such as Pd1 counts that element's sites, in the structure's order.", "The values with spin–orbit coupling rest on a further run, with no atom moved and the spins started along c. All the others leave it out.", "Moments that are too large can reverse the polarisation's sign, as they do in iron.", "In our tests r²SCAN made most magnetic metals' net moments too large, a few by over half. A weak moment can be several times too large, and even a large one may not be real."], "caution": "Some of these results are doubtful; see the notes after them.", "structure": {"cell": {"a": 9.083, "b": 5.602, "c": 9.504}, "sites": [["Ni", "2a", 0, 0, 0], ["Pd", "2b", 0.5, 0, 0.1493], ["Pd", "2b", 0.5, 0, 0.6518], ["Pd", "4c", 0.2499, 0, 0.826], ["Pd", "4c", 0.2558, 0, 0.3227], ["Pd", "4d", 0, 0.2485, 0.2569], ["Pd", "4e", 0.5, 0.2496, 0.9019], ["Pd", "8f", 0.2441, 0.248, 0.0737], ["Te", "2a", 0, 0, 0.504]], "relaxed_in": "r²SCAN", "starting_structure": "a calculated one from the Alexandria database"}, "values": {"magnetic_order": "ferromagnetic", "kind_of_order_is_decided_in_this_method": true, "net_moment_μB_per_formula_unit": 3.86, "magnetisation_T": 0.19, "site_moments_μB": {"Ni": 1.0, "Pd1": 0.21, "Pd2": 0.33, "Pd3": 0.25, "Pd4": 0.23, "Pd5": 0.14, "Pd6": 0.34, "Pd7": 0.15}, "spin_polarisation_at_fermi_level_percent": -47, "with_spin_orbit": {"sizes_of_spin_moments_μB": {"Ni": 1.0, "Pd": {"from": 0.13, "to": 0.29}}, "net_spin_moment_μB_per_formula_unit": 3.49}, "without_it_on_the_same_k_points": {"sizes_of_spin_moments_μB": {"Ni": 1.01, "Pd": {"from": 0.14, "to": 0.32}}, "net_spin_moment_μB_per_formula_unit": 3.71}, "list_of_orders": [{"order": "parallel spins", "energy_meV_per_magnetic_atom": 0}, {"order": "spins opposed in none of the Ni–Ni pairs at 5.52 Å, none at 5.60 Å and half at 9.08 Å", "energy_meV_per_magnetic_atom": 11.5}, {"order": "spins opposed in none of the Ni–Ni pairs at 5.52 Å, none at 5.60 Å and all at 9.08 Å", "energy_meV_per_magnetic_atom": 21}, {"order": "spins opposed in all of the Ni–Ni pairs at 5.52 Å, none at 5.60 Å and all at 9.08 Å", "energy_meV_per_magnetic_atom": 37}, {"order": "spins opposed in half of the Ni–Ni pairs at 5.52 Å, all at 5.60 Å and none at 9.08 Å", "energy_meV_per_magnetic_atom": 38}]}, "ground_state": {"method": "r²SCAN", "program": "dft", "energy_above_hull_meV_per_atom": 49}, "notes_on_the_results": {"notes": ["By their coarse meshes of k-points, the list's energies can be several meV off.", "The polarisation is averaged over about 0.1 eV, and is negative since it favours the minority spin.", "The pairs that Te bridges at over 140° are Ni–Te–Ni at 5.60 Å (178°).", "This is the lowest state found from nine collinear starts. The list's distances and energies, per Ni, are from rougher runs with fewer k-points, on the structure relaxed from parallel spins. With the full k-points, and relaxed only where that promised a gain, the best other state of short period (spins opposed in none of the pairs at 5.52 Å, none at 5.60 Å and all at 9.08 Å) lies 18.3 meV per Ni higher. Most of the moment lies outside the spheres of the atoms that count as magnetic, so these energies aren't couplings between those atoms' spins. An order that turns over less often, as with two layers up and two down, or unevenly, as with one spin in four, lies closer to parallel spins, at +13.1 meV per Ni with the full k-points, but isn't counted as the best other state. The list leaves out further states, from +40 up."]}}